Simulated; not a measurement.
{"formula": "LuBiO4", "space_group": "C2/c", "property": "Seebeck coefficient against doping and temperature", "of": {"carriers": "holes"}, "method": {"name": "Boltzmann equation at a constant relaxation time, on r²SCAN's bands with spin–orbit coupling", "program": "The DFT code and BoltzTraP2 26.3.1", "known_error": "In our tests on 18 doped crystals with gaps under 1 eV in r²SCAN, it missed 76 measured coefficients by 24 μV/K in the median, and nine in ten by under 100."}, "notes": ["BoltzTraP2 interpolated the bands from 173 k-points that symmetry leaves distinct, and misses further points near the edges by about 2 meV.", "Each mass is that of one parabolic band with as many holes and the same conductivity or Seebeck coefficient. Those are of the holes alone, and count the undoped crystal's own among them.", "The values without an axis are for grains of all orientations side by side. In so low a symmetry the axes are the conductivity's principal ones, which are found anew at each doping and temperature.", "While one sign of carrier conducts, the coefficient depends on how the relaxation time changes with energy, and not on its length. The second set of values has scattering in proportion to the density of states, which in doped crystals missed measurements by more, nearly always falling short, and sometimes had the wrong sign.", "Doping only moves the Fermi level in the static crystal's bands, which is crude at 10²¹ per cm³. Phonon drag and polarons are left out, and whether the crystal can be so doped or so heated isn't calculated."], "caution": "Some of these results are doubtful; see the notes after them.", "structure": {"cell": {"a": 7.169, "b": 10.979, "c": 5.201, "beta": 131.8}, "sites": [["Lu", "4e", 0, 0.134, 0.25], ["Bi", "4e", 0, 0.6065, 0.25], ["O", "8f", 0.1824, 0.2807, 0.672], ["O", "8f", 0.248, 0.0279, 0.761]], "relaxed_in": "r²SCAN", "starting_structure": "a calculated one from the Open Quantum Materials Database"}, "values": {"net_doping_per_cm3": [1e+18, 1e+19, 1e+20, 1e+21], "seebeck_coefficient_microvolt_per_K": {"300 K": [686, 488, 294, 122], "600 K": [786, 590, 393, 206], "900 K": [-208, 606, 451, 258]}, "seebeck_coefficient_with_scattering_by_density_of_states_microvolt_per_K": {"300 K": [612, 414, 223, 69], "600 K": [601, 516, 320, 136], "900 K": [-594, -330, 354, 190]}, "seebeck_coefficient_by_axis_microvolt_per_K": {"best conducting": {"300 K": [694, 496, 301, 122], "600 K": [772, 575, 377, 184], "900 K": [-149, 586, 422, 226]}, "second": {"300 K": [675, 477, 282, 110], "600 K": [765, 569, 372, 184], "900 K": [-223, 587, 433, 242]}, "third": {"300 K": [682, 484, 295, 176], "600 K": [890, 696, 500, 318], "900 K": [-282, 672, 535, 338]}}, "conductivity_over_relaxation_time_1e18_per_ohm_m_s": {"300 K": [0.0067, 0.067, 0.65, 5.6], "600 K": [0.0048, 0.048, 0.48, 4.3], "900 K": [0.014, 0.039, 0.37, 3.5]}, "conductivity_over_relaxation_time_by_axis_1e18_per_ohm_m_s": {"best conducting": {"300 K": [0.011, 0.11, 1.1, 10], "600 K": [0.008, 0.08, 0.79, 7.1], "900 K": [0.018, 0.057, 0.55, 5.1]}, "second": {"300 K": [0.0071, 0.071, 0.69, 5.4], "600 K": [0.0045, 0.045, 0.44, 3.8], "900 K": [0.012, 0.033, 0.32, 2.9]}, "third": {"300 K": [0.0018, 0.018, 0.17, 1.3], "600 K": [0.002, 0.02, 0.2, 2.2], "900 K": [0.012, 0.026, 0.25, 2.6]}}, "undoped_seebeck_coefficient_microvolt_per_K": {"600 K": -735, "900 K": -500}, "undoped_seebeck_coefficient_with_scattering_by_density_of_states_microvolt_per_K": {"600 K": -794, "900 K": -510}, "undoped_seebeck_coefficient_by_axis_microvolt_per_K": {"best conducting": {"600 K": -694, "900 K": -488}, "second": {"600 K": -796, "900 K": -513}, "third": {"600 K": -728, "900 K": -503}}, "undoped_conductivity_over_relaxation_time_1e18_per_ohm_m_s": {"600 K": 0.00065, "900 K": 0.03}, "undoped_conductivity_over_relaxation_time_by_axis_1e18_per_ohm_m_s": {"best conducting": {"600 K": 0.00079, "900 K": 0.036}, "second": {"600 K": 0.0006, "900 K": 0.027}, "third": {"600 K": 0.00057, "900 K": 0.026}}, "undoped_carriers_of_each_sign_per_cm3": {"600 K": 7800000000000000.0, "900 K": 3.9e+17}, "fermi_level_below_the_valence_band_top_eV": {"300 K": [-0.14, -0.08, -0.02, 0.06], "600 K": [-0.35, -0.23, -0.11, 0.02], "900 K": [-0.58, -0.41, -0.23, -0.04]}, "conductivity_mass_in_electron_masses": {"300 K": [4.2, 4.2, 4.3, 5.0], "600 K": [5.8, 5.8, 5.9, 6.5], "900 K": [7.5, 7.5, 7.6, 8.0]}, "seebeck_mass_in_electron_masses": {"300 K": [4.5, 4.5, 4.5, 4.6], "600 K": [4.9, 4.9, 4.9, 5.1], "900 K": [5.2, 5.2, 5.2, 5.2]}, "highest_power_factor_over_relaxation_time_1e10_W_per_m_K2_s": {"300 K": 8.7, "600 K": 18, "900 K": 24}, "doping_at_that_power_factor_per_cm3": {"300 K": 6e+20, "600 K": 1e+21, "900 K": 1e+21}, "seebeck_coefficient_at_that_power_factor_microvolt_per_K": {"300 K": 156, "600 K": 206, "900 K": 258}, "gap_of_these_bands_eV": 0.99}, "ground_state": {"method": "r²SCAN", "program": "dft", "energy_above_hull_meV_per_atom": 0, "magnetic_order": "none"}, "notes_on_the_results": {"notes": ["The undoped crystal's own electrons and holes change the coefficient by 10 μV/K or more up to 10¹⁹ per cm³ at 900 K, and the second set's often at heavier doping and lower temperature too. Those values, of which some even have their sign reversed, hang on the gap, and on giving electrons and holes the same relaxation time. r²SCAN usually makes a gap too narrow. HSE06 gives these bands a gap of 2.07 eV.", "The bands have a gap of 0.99 eV, against a gap of 0.99 eV without spin–orbit coupling.", "Within 0.3 eV of their top, the valence bands have maxima at the zone-boundary point k = (0, 1, 0) (one valley), at the zone-boundary point k = (1, 0, −0.5) (one valley, 0.17 eV lower), at Γ (one valley, 0.22 eV lower) and at Γ (one valley, 0.28 eV lower). Here k is in the reciprocal axes of the conventional cell. Valleys with a barrier of under 15 meV between them count as one.", "The undoped values hang on the gap, and the coefficient above all on the assumption that electrons and holes have the same relaxation time. At 600 K they hold only for a perfect crystal, since a real one's defects can outnumber so few carriers. At 600 K the coefficient can be tens of μV/K off, since the sums count no state over 18 kT from the Fermi level. At 300 K the gap is too wide for the sums to give them.", "The highest power factor is sought among the dopings of 10¹⁷ to 10²¹ per cm³ that give the coefficient the carriers' own sign, and leave the Fermi level within 0.5 eV of the gap. At 600 and 900 K it is still rising at one of those limits.", "The remaining notes are on the crystal's structure and ground state.", "At its size, the gap in r²SCAN is typically 20 to 40% too narrow, by our tests, and can be under half the real one."]}, "run_times": {"this_property": ["r²SCAN+SOC single point with band energies, 3 runs (12 atoms, 128 k-points): from 23 s (bands at 34 k-points) to 42 s (bands at 75 k-points) on 16 vCPUs, summing to 94 s.", "BoltzTraP2, band interpolation and Boltzmann transport (12 atoms, 16 bands, 173 irreducible k-points): 12 s on 4 vCPUs (Intel Xeon).", "BoltzTraP2, band interpolation and search for valleys (12 atoms, 16 bands, 173 irreducible k-points): 5 s on 4 vCPUs (Intel Xeon).", "Together these used 26 vCPU-minutes."]}}